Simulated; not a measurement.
{"series": "dissociative adsorption, as the crystal changes (reaction: NH₃(g) → NH₂* + H*; face: (110); cover of the other sites: none; site: two bonded surface atoms)", "what_changes": "the crystal", "about": "These values are gathered from the members' own records, and the series may have further members that aren't given here. A pair of members is compared in the methods that have both. The methods disagree on it if two put it in opposite orders, each by more than any stated margin, and it's otherwise too close to tell if one is within that margin. Signs are counted likewise. A percentage is null where the mean size is within the margin. Agreement between methods doesn't show that they're right.", "quantities": [{"quantity": "the barrier from the lowest earlier minimum on the surface to the saddle, in eV", "methods_and_checks": ["Plane-wave PAW DFT on slabs in VASP 6.6.1, with no zero-point terms. A learned potential proposed the structures, r²SCAN+rVV10 converged them, and any other method is a single point on those. This sort of step missed our check against measurements. Against 3 measured activation energies of hydrides' and HCl's sticking on Si(001) and Ge(001), with zero-point terms added and the lowest of our mechanisms for each, r²SCAN+rVV10 was off by 0.33 eV on average (98% of their mean size), and too low in each. On the same structures the error was 0.26 eV (77%) in HSE06-D3(BJ), 0.21 eV (62%) in rev-vdW-DF2, 0.19 eV (57%) in RPBE. An apparent activation energy of sticking is only a rough measure of the saddle's energy from the gas. These checks, and any counts of repeated searches, are from calculations in our DFT code, another code. On our DFT code's structures for 81 cases, VASP's barriers and energies differed from that code's by a mean 0.016 eV in r²SCAN+rVV10 (1.4% of their mean size), by 0.009 eV or less in HSE06-D3(BJ) and RPBE (under 1%), and by 0.031 eV in rev-vdW-DF2 (3%). In the 38 quickest of 64 cases that were repeated whole, r²SCAN+rVV10's values differed by a median 0.013 eV (1%). But three of those searches ended with another path or site, and had values up to fourfold, or 1.5 eV, apart. RPBE has no dispersion term, so can put a state that dispersion binds, as it does a large adsorbed molecule, far too high. The methods' agreement is therefore also counted without it."], "members": [{"member": "AlAs, at two bonded surface atoms (bare Al and bare As)", "r²SCAN+rVV10": 1.9, "HSE06-D3(BJ)": 2.0, "rev-vdW-DF2": 1.78, "RPBE": 1.78}, {"member": "GaP, at two bonded surface atoms (bare Ga and bare P)", "r²SCAN+rVV10": 1.98, "HSE06-D3(BJ)": 2.05, "rev-vdW-DF2": 1.89, "RPBE": 1.91}, {"member": "InP, at two bonded surface atoms (bare In and bare P)", "r²SCAN+rVV10": 2.01, "HSE06-D3(BJ)": 2.16, "rev-vdW-DF2": 1.83, "RPBE": 1.93}], "agreement": {"margin": 0.03, "all methods but RPBE": {"on_each_member's_sign": {"agree": 3, "disagree": 0}, "on_each_pair's_order": {"agree": 2, "disagree": 1}}, "all methods": {"on_each_member's_sign": {"agree": 3, "disagree": 0}, "on_each_pair's_order": {"agree": 2, "disagree": 1}}, "HSE06-D3(BJ) against r²SCAN+rVV10": {"on_each_member's_sign": {"agree": 3, "disagree": 0}, "on_each_pair's_order": {"agree": 2, "disagree": 0, "too_close_to_tell": 1}, "mean_difference": 0.107, "mean_absolute_difference_as_percent_of_the_mean_size": 5.4, "mean_absolute_difference_in_changes_between_members_as_percent_of_their_mean_size": 72.7}, "rev-vdW-DF2 against r²SCAN+rVV10": {"on_each_member's_sign": {"agree": 3, "disagree": 0}, "on_each_pair's_order": {"agree": 2, "disagree": 0, "too_close_to_tell": 1}, "mean_difference": -0.13, "mean_absolute_difference_as_percent_of_the_mean_size": 6.6, "mean_absolute_difference_in_changes_between_members_as_percent_of_their_mean_size": 81.8}, "RPBE against r²SCAN+rVV10": {"on_each_member's_sign": {"agree": 3, "disagree": 0}, "on_each_pair's_order": {"agree": 2, "disagree": 0, "too_close_to_tell": 1}, "mean_difference": -0.09, "mean_absolute_difference_as_percent_of_the_mean_size": 4.6, "mean_absolute_difference_in_changes_between_members_as_percent_of_their_mean_size": 45.5}}}, {"quantity": "the largest rise on the whole way from the reactants to the products, any desorption included, in eV", "methods_and_checks": ["Plane-wave PAW DFT on slabs in VASP 6.6.1, with no zero-point terms. A learned potential proposed the structures, r²SCAN+rVV10 converged them, and any other method is a single point on those. This sort of step missed our check against measurements. Against 3 measured activation energies of hydrides' and HCl's sticking on Si(001) and Ge(001), with zero-point terms added and the lowest of our mechanisms for each, r²SCAN+rVV10 was off by 0.33 eV on average (98% of their mean size), and too low in each. On the same structures the error was 0.26 eV (77%) in HSE06-D3(BJ), 0.21 eV (62%) in rev-vdW-DF2, 0.19 eV (57%) in RPBE. An apparent activation energy of sticking is only a rough measure of the saddle's energy from the gas. These checks, and any counts of repeated searches, are from calculations in our DFT code, another code. On our DFT code's structures for 81 cases, VASP's barriers and energies differed from that code's by a mean 0.016 eV in r²SCAN+rVV10 (1.4% of their mean size), by 0.009 eV or less in HSE06-D3(BJ) and RPBE (under 1%), and by 0.031 eV in rev-vdW-DF2 (3%). In the 38 quickest of 64 cases that were repeated whole, r²SCAN+rVV10's values differed by a median 0.013 eV (1%). But three of those searches ended with another path or site, and had values up to fourfold, or 1.5 eV, apart. RPBE has no dispersion term, so can put a state that dispersion binds, as it does a large adsorbed molecule, far too high. The methods' agreement is therefore also counted without it."], "members": [{"member": "AlAs, at two bonded surface atoms (bare Al and bare As)", "r²SCAN+rVV10": 1.9, "HSE06-D3(BJ)": 2.0, "rev-vdW-DF2": 1.78, "RPBE": 1.78}, {"member": "GaP, at two bonded surface atoms (bare Ga and bare P)", "r²SCAN+rVV10": 1.98, "HSE06-D3(BJ)": 2.05, "rev-vdW-DF2": 1.89, "RPBE": 1.91}, {"member": "InP, at two bonded surface atoms (bare In and bare P)", "r²SCAN+rVV10": 2.01, "HSE06-D3(BJ)": 2.16, "rev-vdW-DF2": 1.83, "RPBE": 1.93}], "agreement": {"margin": 0.03, "all methods but RPBE": {"on_each_member's_sign": {"agree": 3, "disagree": 0}, "on_each_pair's_order": {"agree": 2, "disagree": 1}}, "all methods": {"on_each_member's_sign": {"agree": 3, "disagree": 0}, "on_each_pair's_order": {"agree": 2, "disagree": 1}}, "HSE06-D3(BJ) against r²SCAN+rVV10": {"on_each_member's_sign": {"agree": 3, "disagree": 0}, "on_each_pair's_order": {"agree": 2, "disagree": 0, "too_close_to_tell": 1}, "mean_difference": 0.107, "mean_absolute_difference_as_percent_of_the_mean_size": 5.4, "mean_absolute_difference_in_changes_between_members_as_percent_of_their_mean_size": 72.7}, "rev-vdW-DF2 against r²SCAN+rVV10": {"on_each_member's_sign": {"agree": 3, "disagree": 0}, "on_each_pair's_order": {"agree": 2, "disagree": 0, "too_close_to_tell": 1}, "mean_difference": -0.13, "mean_absolute_difference_as_percent_of_the_mean_size": 6.6, "mean_absolute_difference_in_changes_between_members_as_percent_of_their_mean_size": 81.8}, "RPBE against r²SCAN+rVV10": {"on_each_member's_sign": {"agree": 3, "disagree": 0}, "on_each_pair's_order": {"agree": 2, "disagree": 0, "too_close_to_tell": 1}, "mean_difference": -0.09, "mean_absolute_difference_as_percent_of_the_mean_size": 4.6, "mean_absolute_difference_in_changes_between_members_as_percent_of_their_mean_size": 45.5}}}, {"quantity": "the saddle's energy from the gas, in eV", "methods_and_checks": ["Plane-wave PAW DFT on slabs in VASP 6.6.1, with no zero-point terms. A learned potential proposed the structures, r²SCAN+rVV10 converged them, and any other method is a single point on those. This sort of step missed our check against measurements. Against 3 measured activation energies of hydrides' and HCl's sticking on Si(001) and Ge(001), with zero-point terms added and the lowest of our mechanisms for each, r²SCAN+rVV10 was off by 0.33 eV on average (98% of their mean size), and too low in each. On the same structures the error was 0.26 eV (77%) in HSE06-D3(BJ), 0.21 eV (62%) in rev-vdW-DF2, 0.19 eV (57%) in RPBE. An apparent activation energy of sticking is only a rough measure of the saddle's energy from the gas. These checks, and any counts of repeated searches, are from calculations in our DFT code, another code. On our DFT code's structures for 81 cases, VASP's barriers and energies differed from that code's by a mean 0.016 eV in r²SCAN+rVV10 (1.4% of their mean size), by 0.009 eV or less in HSE06-D3(BJ) and RPBE (under 1%), and by 0.031 eV in rev-vdW-DF2 (3%). In the 38 quickest of 64 cases that were repeated whole, r²SCAN+rVV10's values differed by a median 0.013 eV (1%). But three of those searches ended with another path or site, and had values up to fourfold, or 1.5 eV, apart. RPBE has no dispersion term, so can put a state that dispersion binds, as it does a large adsorbed molecule, far too high. The methods' agreement is therefore also counted without it."], "members": [{"member": "AlAs, at two bonded surface atoms (bare Al and bare As)", "r²SCAN+rVV10": 0.1, "HSE06-D3(BJ)": 0.21, "rev-vdW-DF2": 0.17, "RPBE": 0.62}, {"member": "GaP, at two bonded surface atoms (bare Ga and bare P)", "r²SCAN+rVV10": 0.52, "HSE06-D3(BJ)": 0.59, "rev-vdW-DF2": 0.59, "RPBE": 1.08}, {"member": "InP, at two bonded surface atoms (bare In and bare P)", "r²SCAN+rVV10": 0.74, "HSE06-D3(BJ)": 0.89, "rev-vdW-DF2": 0.71, "RPBE": 1.22}], "agreement": {"margin": 0.03, "all methods but RPBE": {"on_each_member's_sign": {"agree": 3, "disagree": 0}, "on_each_pair's_order": {"agree": 3, "disagree": 0}}, "all methods": {"on_each_member's_sign": {"agree": 3, "disagree": 0}, "on_each_pair's_order": {"agree": 3, "disagree": 0}}, "HSE06-D3(BJ) against r²SCAN+rVV10": {"on_each_member's_sign": {"agree": 3, "disagree": 0}, "on_each_pair's_order": {"agree": 3, "disagree": 0}, "mean_difference": 0.11, "mean_absolute_difference_as_percent_of_the_mean_size": 24.3, "mean_absolute_difference_in_changes_between_members_as_percent_of_their_mean_size": 12.5}, "rev-vdW-DF2 against r²SCAN+rVV10": {"on_each_member's_sign": {"agree": 3, "disagree": 0}, "on_each_pair's_order": {"agree": 3, "disagree": 0}, "mean_difference": 0.0367, "mean_absolute_difference_as_percent_of_the_mean_size": 12.5, "mean_absolute_difference_in_changes_between_members_as_percent_of_their_mean_size": 15.6}, "RPBE against r²SCAN+rVV10": {"on_each_member's_sign": {"agree": 3, "disagree": 0}, "on_each_pair's_order": {"agree": 3, "disagree": 0}, "mean_difference": 0.52, "mean_absolute_difference_as_percent_of_the_mean_size": 114.7, "mean_absolute_difference_in_changes_between_members_as_percent_of_their_mean_size": 12.5}}}, {"quantity": "the adsorption energy, in eV", "methods_and_checks": ["Plane-wave PAW DFT on slabs in VASP 6.6.1, with no zero-point terms. A learned potential proposed the structures, r²SCAN+rVV10 converged them, and any other method is a single point on those. This sort of step missed our check against measurements. Against 3 measured activation energies of hydrides' and HCl's sticking on Si(001) and Ge(001), with zero-point terms added and the lowest of our mechanisms for each, r²SCAN+rVV10 was off by 0.33 eV on average (98% of their mean size), and too low in each. On the same structures the error was 0.26 eV (77%) in HSE06-D3(BJ), 0.21 eV (62%) in rev-vdW-DF2, 0.19 eV (57%) in RPBE. An apparent activation energy of sticking is only a rough measure of the saddle's energy from the gas. These checks, and any counts of repeated searches, are from calculations in our DFT code, another code. On our DFT code's structures for 81 cases, VASP's barriers and energies differed from that code's by a mean 0.016 eV in r²SCAN+rVV10 (1.4% of their mean size), by 0.009 eV or less in HSE06-D3(BJ) and RPBE (under 1%), and by 0.031 eV in rev-vdW-DF2 (3%). In the 38 quickest of 64 cases that were repeated whole, r²SCAN+rVV10's values differed by a median 0.013 eV (1%). But three of those searches ended with another path or site, and had values up to fourfold, or 1.5 eV, apart. RPBE has no dispersion term, so can put a state that dispersion binds, as it does a large adsorbed molecule, far too high. The methods' agreement is therefore also counted without it."], "members": [{"member": "AlAs, at two bonded surface atoms (bare Al and bare As)", "r²SCAN+rVV10": -1.8, "HSE06-D3(BJ)": -1.79, "rev-vdW-DF2": -1.61, "RPBE": -1.16}, {"member": "GaP, at two bonded surface atoms (bare Ga and bare P)", "r²SCAN+rVV10": -1.46, "HSE06-D3(BJ)": -1.47, "rev-vdW-DF2": -1.31, "RPBE": -0.83}, {"member": "InP, at two bonded surface atoms (bare In and bare P)", "r²SCAN+rVV10": -1.26, "HSE06-D3(BJ)": -1.26, "rev-vdW-DF2": -1.12, "RPBE": -0.71}], "agreement": {"margin": 0.03, "all methods but RPBE": {"on_each_member's_sign": {"agree": 3, "disagree": 0}, "on_each_pair's_order": {"agree": 3, "disagree": 0}}, "all methods": {"on_each_member's_sign": {"agree": 3, "disagree": 0}, "on_each_pair's_order": {"agree": 3, "disagree": 0}}, "HSE06-D3(BJ) against r²SCAN+rVV10": {"on_each_member's_sign": {"agree": 3, "disagree": 0}, "on_each_pair's_order": {"agree": 3, "disagree": 0}, "mean_difference": 0.0, "mean_absolute_difference_as_percent_of_the_mean_size": 0.4, "mean_absolute_difference_in_changes_between_members_as_percent_of_their_mean_size": 3.7}, "rev-vdW-DF2 against r²SCAN+rVV10": {"on_each_member's_sign": {"agree": 3, "disagree": 0}, "on_each_pair's_order": {"agree": 3, "disagree": 0}, "mean_difference": 0.16, "mean_absolute_difference_as_percent_of_the_mean_size": 10.6, "mean_absolute_difference_in_changes_between_members_as_percent_of_their_mean_size": 9.3}, "RPBE against r²SCAN+rVV10": {"on_each_member's_sign": {"agree": 3, "disagree": 0}, "on_each_pair's_order": {"agree": 3, "disagree": 0}, "mean_difference": 0.607, "mean_absolute_difference_as_percent_of_the_mean_size": 40.3, "mean_absolute_difference_in_changes_between_members_as_percent_of_their_mean_size": 16.7}}}, {"quantity": "the reaction energy, in eV", "methods_and_checks": ["Plane-wave PAW DFT on slabs in VASP 6.6.1, with no zero-point terms. A learned potential proposed the structures, r²SCAN+rVV10 converged them, and any other method is a single point on those. This sort of step missed our check against measurements. Against 3 measured activation energies of hydrides' and HCl's sticking on Si(001) and Ge(001), with zero-point terms added and the lowest of our mechanisms for each, r²SCAN+rVV10 was off by 0.33 eV on average (98% of their mean size), and too low in each. On the same structures the error was 0.26 eV (77%) in HSE06-D3(BJ), 0.21 eV (62%) in rev-vdW-DF2, 0.19 eV (57%) in RPBE. An apparent activation energy of sticking is only a rough measure of the saddle's energy from the gas. These checks, and any counts of repeated searches, are from calculations in our DFT code, another code. On our DFT code's structures for 81 cases, VASP's barriers and energies differed from that code's by a mean 0.016 eV in r²SCAN+rVV10 (1.4% of their mean size), by 0.009 eV or less in HSE06-D3(BJ) and RPBE (under 1%), and by 0.031 eV in rev-vdW-DF2 (3%). In the 38 quickest of 64 cases that were repeated whole, r²SCAN+rVV10's values differed by a median 0.013 eV (1%). But three of those searches ended with another path or site, and had values up to fourfold, or 1.5 eV, apart. RPBE has no dispersion term, so can put a state that dispersion binds, as it does a large adsorbed molecule, far too high. The methods' agreement is therefore also counted without it."], "members": [{"member": "AlAs, at two bonded surface atoms (bare Al and bare As)", "r²SCAN+rVV10": -0.88, "HSE06-D3(BJ)": -0.83, "rev-vdW-DF2": -0.74, "RPBE": -0.31}, {"member": "GaP, at two bonded surface atoms (bare Ga and bare P)", "r²SCAN+rVV10": -0.51, "HSE06-D3(BJ)": -0.51, "rev-vdW-DF2": -0.41, "RPBE": 0.03}, {"member": "InP, at two bonded surface atoms (bare In and bare P)", "r²SCAN+rVV10": -0.16, "HSE06-D3(BJ)": -0.15, "rev-vdW-DF2": -0.07, "RPBE": 0.29}], "agreement": {"margin": 0.03, "all methods but RPBE": {"on_each_member's_sign": {"agree": 3, "disagree": 0}, "on_each_pair's_order": {"agree": 3, "disagree": 0}}, "all methods": {"on_each_member's_sign": {"agree": 1, "disagree": 1, "too_close_to_tell": 1}, "on_each_pair's_order": {"agree": 3, "disagree": 0}}, "HSE06-D3(BJ) against r²SCAN+rVV10": {"on_each_member's_sign": {"agree": 3, "disagree": 0}, "on_each_pair's_order": {"agree": 3, "disagree": 0}, "mean_difference": 0.02, "mean_absolute_difference_as_percent_of_the_mean_size": 3.9, "mean_absolute_difference_in_changes_between_members_as_percent_of_their_mean_size": 6.9}, "rev-vdW-DF2 against r²SCAN+rVV10": {"on_each_member's_sign": {"agree": 3, "disagree": 0}, "on_each_pair's_order": {"agree": 3, "disagree": 0}, "mean_difference": 0.11, "mean_absolute_difference_as_percent_of_the_mean_size": 21.3, "mean_absolute_difference_in_changes_between_members_as_percent_of_their_mean_size": 6.9}, "RPBE against r²SCAN+rVV10": {"on_each_member's_sign": {"agree": 1, "disagree": 1, "too_close_to_tell": 1}, "on_each_pair's_order": {"agree": 3, "disagree": 0}, "mean_difference": 0.52, "mean_absolute_difference_as_percent_of_the_mean_size": 100.6, "mean_absolute_difference_in_changes_between_members_as_percent_of_their_mean_size": 16.7}}}]}